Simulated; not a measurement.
{"formula": "Sc2MgTiC", "space_group": "P4/mmm", "property": "relaxed structure and formation energy", "method": {"name": "r²SCAN", "program": "dft", "known_error": "On alloys and other crystals with few anions or none in our tests, it missed measured formation enthalpies by 0.05 eV per atom and volumes by 1.5% on average. Its competing phases and elements may have used any of our builds. Put on one zero, their energies agreed within 0.13 meV per atom in nine of ten, but about one magnetic run in fifty ended in another state."}, "notes": ["A learned potential took the relaxation's first steps, and DFT finished it. No distortion of lower symmetry was looked for, except any that an order of spins or orbitals brings, so the crystal may be unstable against one.", "The hull is built from a list of measured and predicted phases of these elements, in the same method. Most of those were relaxed by a learned potential and then loosely by DFT, which in a few left the potential's cell as it was.", "In our tests the cohesive energies of 22 transition metals missed by 0.4 eV per atom on average, and a compound carries its elements' errors in proportion.", "The states at the Fermi level are averaged over about 0.1 eV.", "Our list of phases has no other structure of this formula, so none was compared."], "caution": "Some of these results are doubtful; see the notes after them.", "structure": {"cell": {"a": 4.607, "c": 4.264}, "sites": [["Sc", "2e", 0, 0.5, 0.5], ["Mg", "1a", 0, 0, 0], ["Ti", "1c", 0.5, 0.5, 0], ["C", "1d", 0.5, 0.5, 0.5]], "relaxed_in": "r²SCAN", "before_relaxation": {"source": "a calculated one from the Alexandria database", "space_group": "P4/mmm", "cell": {"a": 4.617, "c": 4.257}, "sites": [["Sc", "2e", 0, 0.5, 0.5], ["Mg", "1a", 0, 0, 0], ["Ti", "1c", 0.5, 0.5, 0], ["C", "1d", 0.5, 0.5, 0.5]]}}, "values": {"formation_energy_eV_per_atom": -0.368, "energy_above_hull_meV_per_atom": 77, "cohesive_energy_eV_per_atom": 4.78, "band_gap_eV": 0.0, "states_at_fermi_level_per_eV_per_atom": 0.57, "unenhanced_sommerfeld_coefficient_mJ_per_K2_per_mol_of_atoms": 1.34, "density_g_per_cm3": 3.19, "volume_Å3_per_atom": 18.1, "magnetic_order": "antiferromagnetic", "kind_of_order_is_decided_in_this_method": true, "net_moment_μB_per_formula_unit": 0.0, "dimensions_of_bonding": 3, "is_polar": false, "nearest_neighbours_Å": {"Ti–C": 2.13, "Sc–C": 2.3, "Sc–Mg": 3.14}, "neighbours": {"Sc": "2 C at 2.30 Å (180° apart), 4 Mg at 3.14 Å, 4 Ti at 3.14 Å and 4 Sc at 3.26 Å", "Mg": "8 Sc at 3.14 Å and 4 Ti at 3.26 Å [cuboctahedron]", "Ti": "2 C at 2.13 Å (180° apart), 8 Sc at 3.14 Å and 4 Mg at 3.26 Å", "C": "2 Ti at 2.13 Å and 4 Sc at 2.30 Å [CTi₂Sc₄ octahedron]"}, "lowest_mixture_of_other_formulas": [{"formula": "Ti3C2", "space_group": "Fddd", "share_of_atoms": 0.333, "formation_energy_eV_per_atom": -0.903, "structure_is_from": "Alexandria"}, {"formula": "Sc3MgC", "space_group": "Pm-3m", "share_of_atoms": 0.333, "formation_energy_eV_per_atom": -0.398, "structure_is_from": "OQMD"}, {"formula": "Sc4Mg3", "space_group": "I4/mmm", "share_of_atoms": 0.311, "formation_energy_eV_per_atom": -0.036, "structure_is_from": "Alexandria"}, {"formula": "Sc", "share_of_atoms": 0.022}], "energy_above_that_mixture_meV_per_atom": 77}, "notes_on_the_results": {"notes": ["The formation energy is relative to hcp Sc (ferromagnetic in r²SCAN, unlike the real metal; the moments lower that metal by about 40 meV per Sc atom), hcp Mg, ω-Ti (lower in r²SCAN than its usual form) and graphite.", "Only some starts reach its moments, and DFT often gives such a metal moments that the real one lacks, so this one's may not be real."]}, "run_times": {"relaxation_and_ground_state": ["The learned potential PET-MAD, first guess at the structure, which DFT may not use (5 atoms): 15 s on 4 vCPUs (AMD EPYC).", "r²SCAN single point, 13 runs: from 3 s (5 atoms, 360 k-points, light settings) to 75 s (10 atoms, 192 k-points, spin-polarised, light settings) on 4 vCPUs, summing to 4.8 min.", "r²SCAN single point (10 atoms, 504 k-points, spin-polarised): 60 s on 16 vCPUs (Intel Xeon).", "r²SCAN relaxation (5 atoms, 384 k-points, spin-polarised, 4 steps): 27 s on 4 vCPUs (Intel Xeon).", "r²SCAN relaxation (10 atoms, 210 k-points, spin-polarised, 4 steps): 19 s on 16 vCPUs (Intel Xeon).", "r²SCAN single point with band energies (10 atoms, 504 k-points, bands at 226 k-points, spin-polarised): 41 s on 16 vCPUs (Intel Xeon).", "Together these used 54 vCPU-minutes."]}}